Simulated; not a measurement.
{"formula": "CsSmMnBr6", "space_group": "P312", "property": "magnetic ground state among collinear orders", "method": {"name": "r²SCAN+U+rVV10 (U = 1.7 eV on Mn)", "program": "our DFT code", "known_error": "On oxides and halides with a U in our tests, it told rightly whether a magnet has a net moment or is an antiferromagnet in 158 of 184, missed measured ordered moments by 0.3 μB on average, and gave an order to 10 of 11 that really have none. Its competing phases and elements may have used any of our builds. Put on one zero, their energies agreed within 0.13 meV per atom in nine of ten, but about one magnetic run in fifty ended in another state."}, "notes": ["The moments are spins alone, and a site's is that within a sphere whose radius is about 0.4 of its atom's shortest bond.", "Sm is calculated as trivalent, with its 4f electrons held in the core, so their moment and levels are left out. Its PAW file is pslibrary's, regenerated with an added f projector that was set by agreement with VASP.", "Sm's empty 4f level may really lie below the conduction band, and narrow the gap.", "In our tests on five chlorides and bromides, the gap in r²SCAN with a U was up to 1.5 eV too narrow."], "caution": "Some of these results are doubtful; see the notes after them.", "structure": {"cell": {"a": 7.162, "c": 7.947}, "sites": [["Cs", "1a", 0, 0, 0], ["Sm", "1d", "1/3", "2/3", 0.5], ["Mn", "1f", "2/3", "1/3", 0.5], ["Br", "6l", 0.3793, 0.0157, 0.2977]], "relaxed_in": "r²SCAN+U+rVV10 (U = 1.7 eV on Mn)", "starting_structure": "a calculated one from the Alexandria database"}, "values": {"magnetic_order_without_4f_moments": "ferromagnetic", "kind_of_order_is_decided_in_this_method": false, "net_moment_without_4f_moments_μB_per_formula_unit": 5.0, "magnetisation_without_4f_moments_T": 0.17, "site_moments_without_4f_moments_μB": {"Mn": 4.57}, "list_of_orders": [{"order": "spins opposed in 2/3 of the Mn–Mn pairs at 7.16 Å and all at 7.95 Å", "energy_meV_per_magnetic_atom": -0.2}, {"order": "spins opposed in 2/3 of the Mn–Mn pairs at 7.16 Å and none at 7.95 Å", "energy_meV_per_magnetic_atom": -0.1}, {"order": "spins opposed in none of the Mn–Mn pairs at 7.16 Å and all at 7.95 Å", "energy_meV_per_magnetic_atom": 0.0}, {"order": "parallel spins", "energy_meV_per_magnetic_atom": 0}]}, "ground_state": {"method": "r²SCAN+U+rVV10", "program": "our DFT code", "energy_above_hull_meV_per_atom": 62}, "notes_on_the_results": {"notes": ["By their coarse meshes of k-points, the list's energies can be several meV off.", "The magnetic order is undecided, since the lowest states are too close to rank with confidence. One of them has opposed spins and no net moment, and the values are for another. The spins lie 7.2 Å or more apart and hardly couple, so they would be paramagnetic at all but the lowest temperatures.", "No state is clearly lower than this one, of those found from four collinear starts. The list's distances and energies, per Mn, are from rougher runs with fewer k-points, on the structure relaxed from parallel spins. With the full k-points, and relaxed only where that promised a gain, the best other state lies 0.2 meV per Mn lower. That is so slight that parallel spins are shown by convention. The gap depends on the order: in r²SCAN+U+rVV10 and on the same k-points, another state, with opposed spins and no net moment, has a gap that is 0.16 eV wider."]}}